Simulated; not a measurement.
{"formula": "Ba4InTaO8", "space_group": "Cmmm", "property": "dielectric response", "method": {"name": "r²SCAN perturbation theory, at 0 K", "program": "dft", "known_error": "In our tests against measurements, in r²SCAN, electronic permittivities under 5, in transition metals' compounds, were typically 10% off (4 crystals), and static ones from 20 to 40 were 16% off (20, mostly measured at room temperature)."}, "notes": ["The indices and the reflectance, at normal incidence, hold well below the gap and above the vibrations, and the polarisability is by Clausius and Mossotti's relation. A single permittivity is a mean over directions, and the single index and the reflectance follow from the mean electronic permittivity. The principal indices are listed lowest first, and the birefringence is their spread.", "Tensors have x along a and y in the plane of a and b, and a Born tensor is that of the atom at its site's listed position, with a row for each direction of the field. An element's sites are numbered in the structure's order.", "The listed frequencies are harmonic, at Γ and transverse, with each degenerate set given once. Stability away from Γ wasn't calculated.", "The values leave out spin–orbit coupling.", "The remaining notes are on the crystal's structure and ground state.", "In a wide-gap oxide of Ti, V, Nb, Ta, Mo or W, the gap in r²SCAN is typically 0 to 15% below the measured edge of absorption, by our tests."], "structure": {"cell": {"a": 5.885, "b": 13.358, "c": 5.899}, "sites": [["Ba", "4i", 0, 0.3533, 0], ["Ba", "4j", 0, 0.1458, 0.5], ["In", "2a", 0, 0, 0], ["Ta", "2c", 0.5, 0, 0.5], ["O", "4i", 0, 0.1609, 0], ["O", "4j", 0, 0.3485, 0.5], ["O", "8o", 0.2612, 0, 0.2639]], "relaxed_in": "r²SCAN", "starting_structure": "a calculated one, made by putting other elements into a structure from the Materials Project or the Crystallography Open Database and relaxing it with the learned potential PET-OMat"}, "values": {"static_permittivity": 24.1, "electronic_permittivity": 4.09, "ionic_permittivity": 20.0, "refractive_index": 2.02, "principal_refractive_indices": [2.012, 2.017, 2.039], "birefringence": 0.028, "reflectance_below_the_gap": 0.114, "electronic_polarisability_Å3_per_formula_unit": 28.1, "static_permittivity_tensor": [[27.7, 0, 0], [0, 16.6, 0], [0, 0, 28.1]], "electronic_permittivity_tensor": [[4.07, 0, 0], [0, 4.16, 0], [0, 0, 4.05]], "born_charges_e": [{"site": "Ba1", "mean": 2.67, "tensor": [[2.41, 0, 0], [0, 2.96, 0], [0, 0, 2.63]]}, {"site": "Ba2", "mean": 2.72, "tensor": [[2.76, 0, 0], [0, 2.92, 0], [0, 0, 2.48]]}, {"site": "In", "mean": 3.7, "tensor": [[3.9, 0, 0], [0, 3.24, 0], [0, 0, 3.97]]}, {"site": "Ta", "mean": 6.29, "tensor": [[6.54, 0, 0], [0, 5.97, 0], [0, 0, 6.35]]}, {"site": "O1", "mean": -2.46, "tensor": [[-2.26, 0, 0], [0, -2.88, 0], [0, 0, -2.25]]}, {"site": "O2", "mean": -2.59, "tensor": [[-1.94, 0, 0], [0, -3.9, 0], [0, 0, -1.94]]}, {"site": "O3", "mean": -2.66, "tensor": [[-3.09, 0, -1.07], [0, -1.85, 0], [-1.07, 0, -3.05]]}], "infrared_active_frequencies_cm-1": [80, 88, 101, 112, 116, 143, 167, 176, 177, 193, 199, 238, 244, 294, 304, 315, 446, 475, 571, 572], "permittivity_that_each_adds": [0.16, 1.78, 0.04, 3.73, 2.41, 1.65, 0.91, 0.11, 1.54, 1.46, 0.68, 0.93, 1.02, 0.39, 0.29, 2.04, 0.08, 0.23, 0.28, 0.28], "other_optical_frequencies_cm-1": [63, 81, 90, 91, 117, 124, 137, 153, 166, 212, 218, 266, 369, 371, 400, 451, 548, 582, 790], "highest_polar_longitudinal_frequency_cm-1": 664}, "ground_state": {"method": "r²SCAN", "program": "dft", "energy_above_hull_meV_per_atom": 0, "magnetic_order": "none"}, "notes_on_the_results": {"notes": ["Of the 20.0 that the ions add to the mean permittivity, 3.73 comes from the vibration at 112 cm⁻¹ (kinetic energy 44% Ba, 26% O, 16% In and 13% Ta), 2.41 from that at 116 cm⁻¹ (55% Ba, 20% O, 15% In and 10% Ta) and 2.04 from that at 315 cm⁻¹ (70% O, 18% Ta and 11% In). The lowest vibration that adds 0.1 or more is at 80 cm⁻¹ (91% Ba), and adds 0.16. The polar vibrations' mean frequency, weighted by what each adds and taken over inverse squares, is 140 cm⁻¹.", "The lowest optical vibration's kinetic energy is 61% Ba and 39% O, and the highest one's 100% O.", "The structure's symmetry forbids piezoelectricity."]}, "run_times": {"this_property": ["r²SCAN DFPT Γ-point phonons, permittivity and Born charges with their ground state (14 atoms, 36 k-points, further k-points of its own for the field's response): 30 s on 16 vCPUs (AMD EPYC)."]}}